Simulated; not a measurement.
{"formula": "Co2SiO4", "space_group": "Pnma", "property": "barrier to an ion's migration", "of": {"ion": "Co", "charge": 2, "mechanism": "vacancy", "path": "the easiest"}, "method": {"name": "r²SCAN+U (U = 2.3 eV on Co) in a supercell, on paths from nudged elastic bands in the learned potential PET-OMat", "program": "The DFT code, with UPET 0.3.1 and ASE 3.30 for the paths", "known_error": "For doubly charged ions in magnets we have compared only two barriers with measurements, and r²SCAN+U was within the measured range for Co in CoO, and 0.4 eV above it for Ni in NiO, where half of that came from a saddle that ended in a higher electronic state."}, "notes": ["The barrier is the least energy, above the lowest form of one isolated vacancy, at which the hops that were found join into an endless path. The energy to make the vacancy, its binding to other defects, and zero-point motion are left out.", "The potential's own figures and the size corrections come from structures that the learned potential PET-OMat relaxed and DFT didn't. The potential was trained on PBE, and has no notion of charge.", "Each energy has its own size correction, for the strain between the defect and its periodic copies, which the potential finds in a cell of 224 atoms. By a sum over point charges, the charge's interaction with its copies makes the barrier too high by about 1.1 eV divided by the static permittivity, which wasn't calculated.", "An element's sites are numbered in the order in which the structure lists them.", "The search follows a limited number of forms and hops, and can miss a lower path.", "Fixed settings of the search for hops, unless a run says otherwise: BFGS relaxes the defect's forms to 0.015 eV/Å or for 150 steps, whichever comes first. Each hop is first relaxed halfway along, in up to 5 of the roomiest ways past the atoms in between. Only hops that may bear on a barrier, and a few more, get a band, by one of those ways. Another way gets one only if its middle lies below that band's top, so a lower way can be missed. A band starts with 5 to 9 images between its ends, and has springs of 1 eV/Å² and the improved tangent. FIRE moves it to 0.3 eV/Å or for 25 steps, and then, with its top image climbing and looser limits for the others, to 0.04 eV/Å or for 80 steps. A band that passes a resting place is split there. A top image that hasn't settled is then moved on its own, by BFGS. A hop is given up if its ends relax to other places, if over 0.12 eV/Å is left on its top image, or if an atom jumps over 2.2 Å between images. In a larger cell BFGS relaxes each form and saddle to 0.01 eV/Å or for 110 steps, with a saddle kept from moving along its unstable mode, or along its band if none is found. It counts as lost there if its fastest atom's distance to one of its 4 nearest neighbours changes by over 0.3 Å. Any band still running 120 minutes into the search is stopped, and so is any relaxation at 180 minutes.", "Fixed settings of the denser bands in PET-OMat: up to 12 hops that still have no saddle, and may decide the easiest path or the barrier that was asked for, get such bands from two starts, and keep the lower. Those have 7 to 35 images between their ends, whatever number the run has set, and springs of 5 eV/Å². FIRE moves them whole for up to 250 steps, and only then do their top images climb, by BFGS. They are given up 220 minutes into the search, and in this potential the search's other two limits on time are 180 minutes longer than usual.", "Fixed settings of DFT's correction of a hop: it takes up to 10 quasi-Newton steps, which start from the potential's force constants and move no atom over 0.2 Å. They end once the next is predicted to change the energy by under 0.02 eV, or 0.06 after the last that is allowed, and that change is added. A saddle whose first forces reach 0.15 eV/Å (rms) is also tested by a step off it, if any step is left.", "The remaining notes are on the crystal's structure and ground state.", "In our tests on oxides, the gap in r²SCAN with a U missed measured ones by 0.5 eV on average, and was about as often too wide as too narrow.", "r²SCAN+U can choose the wrong magnetic order, or give one to a crystal that really has none."], "caution": "Some of these results are doubtful; see the notes after them.", "structure": {"cell": {"a": 10.265, "b": 6.027, "c": 4.799}, "sites": [["Co", "4a", 0, 0, 0], ["Co", "4c", 0.2207, 0.25, 0.4899], ["Si", "4c", 0.4039, 0.25, 0.9274], ["O", "4c", 0.0507, 0.25, 0.716], ["O", "4c", 0.408, 0.25, 0.2652], ["O", "8d", 0.165, 0.5343, 0.2806]], "relaxed_in": "r²SCAN+U (U = 2.3 eV on Co)", "starting_structure": "a measured one from the Crystallography Open Database"}, "values": {"barrier_eV": 0.72, "path_crosses_the_crystal": "along b", "hops_calculated_in_DFT": [{"between": "Co1 and Co1", "length_Å": 3.01, "direction": "along b", "saddle_above_the_lowest_form_eV": 0.72}], "neighbours_of_the_moving_ion": {"at_the_limiting_saddle": "3 O at 1.89 to 1.94 Å", "nearest_other_atom_there": "O at 2.75 Å", "nearest_O_there_had_they_not_moved": "1.70 to 1.97 Å", "nearest_O_when_it_is_on_its_lattice_site": "6 at 2.10 to 2.17 Å"}, "size_correction_in_the_barrier_eV": -0.07, "by_the_learned_potential_alone": {"barrier_eV": 0.59, "energies_along_the_limiting_hop_without_size_correction_eV": [0.01, 0.17, 0.5, 0.67, 0.37, 0.66, 0.49, 0.15, 0.0], "limiting_hop_bows_by_Å": 0.8}}, "ground_state": {"method": "r²SCAN+U", "program": "dft", "energy_above_hull_meV_per_atom": 0, "magnetic_order": "antiferromagnetic"}, "notes_on_the_results": {"notes": ["The supercell has 56 atoms and repeats every 7.7 Å, with the crystal's lattice held. The vacancy is made by removing Co²⁺, against a uniform background charge, so no polaron goes with it.", "As the potential relaxes it, without DFT, the vacancy is lowest at Co1. It is 0.91 eV higher at Co2.", "In the potential, and before any correction for the cell's size, the limiting hop has a resting place on the way, 0.30 eV below the saddle.", "The supercell's net moment is 3.0 μB with the vacancy at rest, and 3.0 at the saddle, where the moving Co has 2.4. Each was started from one pattern of spins, and other states of the spins or orbitals, which weren't searched, could shift the barrier. Hops that differ only in the spins of their two sites count as one, so another of them may be lower.", "On the potential's vacancy and saddle, r²SCAN+U found forces of 0.32 eV/Å (rms). Relaxing them in r²SCAN+U moved atoms by up to 0.06 Å. That took 1 step for the vacancy and 3 steps for the saddle.", "Of 7 candidate hops, the potential has a finished band for 4. With no correction for the cell's size, it has the limiting hop's top at 0.67 eV. The lowest hops that this calculation left to the potential are one from Co1 to Co2, of 3.24 Å along ⟨110⟩, with its top at 1.38 eV; one from Co1 to Co2, of 3.66 Å, at 1.56 eV; one from Co1 to Co2, of 3.60 Å, at 1.72 eV. Those with no finished band include one from Co2 to Co2, of 3.90 Å, whose roughly relaxed middle lies at 2.83 eV.", "Joining hops into one network in all three directions takes 1.27 eV, by a calculation that rests partly on structures which only the potential relaxed.", "For such a defect a potential can be much farther from DFT than for a simple ion in a salt. To the potential this lattice is squeezed, with a mean pressure of 3.1 GPa, which can shift its own values. PET-OMat learned the oxides and fluorides of Co with a Hubbard U. PET-OMat takes no spins as input, and learned mostly from parallel ones.", "In the supercell the potential has 0.67 eV for the saddle that limits its own easiest path, and on the same structures, with no atom moved, a second potential, MACE-MPA-0, has 0.55 eV."]}, "run_times": {"this_property": ["The learned potential PET-OMat, relaxations and nudged elastic bands for a vacancy's hops, then single points of the smaller cell in MACE-MPA-0 (55 atoms, at least 4 paths, minima and saddles relaxed again with 223 atoms): 4.4 min on 16 vCPUs (AMD EPYC).", "The learned potential PET-OMat, finite-difference Hessian to precondition DFT's steps, 2 runs (55 atoms): 33 to 38 s each on 4 vCPUs (AMD EPYC).", "r²SCAN+U single point, 7 runs (55 atoms, 1 k-point, spin-polarised, charged cell): 47 to 64 s each on 4 vCPUs (AMD EPYC), summing to 6.1 min.", "Together these used 99 vCPU-minutes."]}}